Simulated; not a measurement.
{"formula": "CaTiW(PO4)3", "space_group": "Cc", "property": "effective masses", "method": {"name": "r²SCAN+U without spin–orbit coupling or phonons, as the bare bands' conductivity masses, averaged over each edge's carriers at 300 K", "program": "The DFT code and BoltzTraP2 26.3.1"}, "notes": ["A carrier's mass is the harmonic mean over directions.", "The distance to the next band is the least at one k-point, among the states within 0.1 eV of the edge.", "A density-of-states mass is that of one band with both spins which would hold as many carriers.", "Spin–orbit coupling on its heavy atoms can change the masses markedly.", "The moments are held in their order, which a real crystal may have lost at 300 K. Another order, even of nearly the same energy, can halve or double a heavy mass.", "These masses can depend strongly on the U, and with the same U two codes differed by a quarter in one of our tests. Real carriers in such a crystal may hop as small polarons, which are left out.", "Coordinates of k are in the reciprocal axes of the conventional cell.", "The remaining notes are on the crystal's structure and ground state.", "The gap in r²SCAN+U may be too narrow, but a U on Mo or W can also open a gap in a crystal that is really a metal.", "The magnetic orders were compared without spin–orbit coupling, which is strong on W, and can change which is lowest.", "r²SCAN+U can choose the wrong magnetic order, or give one to a crystal that really has none.", "A U can give moments to a compound with one d electron that really has none, as it does the metal SrVO₃, and VO₂, whose ions really pair.", "With a U, an order of the d orbitals can distort a crystal far more than it really does."], "caution": "Some of these results are doubtful; see the notes after them.", "values": {"electron_mass_mₑ": 11, "electron_masses_by_direction_mₑ": {"along a": 7.6, "normal to the ab plane": 10, "along b": 21}, "electron_density_of_states_mass_mₑ": 4.3, "effective_density_of_conduction_states_at_300_K_per_cm3": 2.3e+20, "conduction_bottom_at": "zone-boundary point k = (1, 0, 0)", "distance_to_the_next_conduction_band_of_its_spin_eV": 0.02, "distance_to_the_conduction_bottom_of_the_other_spin_eV": 0.8, "hole_mass_mₑ": 19, "hole_masses_by_direction_mₑ": {"at 4° from the normal to the bc plane": 16, "at 4° from c": 21, "along b": 21}, "hole_density_of_states_mass_mₑ": 7.8, "effective_density_of_valence_states_at_300_K_per_cm3": 5.5e+20, "valence_top_at": "Γ", "distance_to_the_next_valence_band_of_its_spin_eV": 0.0, "distance_to_the_valence_top_of_the_other_spin_eV": 0.97}, "structure": {"cell": {"a": 15.053, "b": 8.765, "c": 8.854, "beta": 124.63}, "sites": [["Ca", "4a", 0, 0.2485, 0], ["Ti", "4a", 0.1433, 0.2498, 0.4282], ["W", "4a", 0.3526, 0.2509, 0.0554], ["P", "4a", 0.1001, 0.3974, 0.7359], ["P", "4a", 0.2472, 0.0411, 0.2368], ["P", "4a", 0.3925, 0.3969, 0.7395], ["O", "4a", 0.0095, 0.3211, 0.7445], ["O", "4a", 0.09, 0.3532, 0.5621], ["O", "4a", 0.0896, 0.4291, 0.2385], ["O", "4a", 0.1665, 0.1447, 0.2403], ["O", "4a", 0.1863, 0.0536, 0.5635], ["O", "4a", 0.2057, 0.3424, 0.9113], ["O", "4a", 0.288, 0.3462, 0.5667], ["O", "4a", 0.3168, 0.0521, 0.9122], ["O", "4a", 0.3305, 0.1484, 0.2365], ["O", "4a", 0.4011, 0.3578, 0.9175], ["O", "4a", 0.4043, 0.4272, 0.2475], ["O", "4a", 0.4857, 0.3254, 0.7409]], "relaxed_in": "r²SCAN+U (U = 1.4 eV on Ti and 3 eV on W)", "starting_structure": "a calculated one from the Alexandria database"}, "ground_state": {"method": "r²SCAN+U", "program": "dft", "energy_above_hull_meV_per_atom": 14, "magnetic_order": "ferrimagnetic", "kind_of_order_is_decided_in_this_method": false}, "notes_on_the_results": {"notes": ["The gap of these bands, 1.03 eV, is well under HSE06's, 1.73, but HSE06 can overstate the gaps of such compounds, so either may be the nearer.", "The remaining notes are on the crystal's structure and ground state.", "The crystal's relaxation began in space group R3c with 36 atoms in the primitive cell, and didn't keep that symmetry.", "The lowest calculated mixture of competing phases rests on the fitted energy of W, with which that metal's compounds are usually off by 0.1 eV for each of its atoms, and seldom by over 0.3. Alloys and other metal-rich compounds of W are left out in r²SCAN+U, and one of them might lower the mixture.", "The magnetic order is undecided, since the lowest states are too close to rank with confidence.", "The gap depends on the order: in r²SCAN+U and on the same k-points, another state, with opposed spins and no net moment, has a gap that is 0.08 eV wider."], "on_the_method": {"known_error": "We have no test on magnets or on bands as narrow as its electrons' and holes', whose masses depend strongly on the functional and the U, and whose real carriers often hop as small polarons."}}, "run_times": {"this_property": ["r²SCAN+U single point with band energies, 5 runs (36 atoms, 96 k-points, spin-polarised): from 74 s (bands at 39 k-points) to 5.6 min (bands at 320 k-points) on 16 vCPUs (AMD EPYC), summing to 16 min.", "BoltzTraP2, band interpolation and Boltzmann transport (36 atoms, 4 bands, 220 irreducible k-points): 4 s on 4 vCPUs (AMD EPYC).", "Together these used 4.2 vCPU-hours."]}}